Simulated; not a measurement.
{"material": "Zr5Ge3", "space_group": "P6_3/mcm (193)", "method": "Plane-wave PAW DFT in our DFT code, on a perfect, fully ordered crystal, which may really be disordered, or stable only at another pressure or temperature. The main method, r²SCAN, relaxed it at 0 K within its space group, and searched its primitive cell for a lower electronic or magnetic state. Its Fermi surface is in r²SCAN, PBEsol, LAK (the meta-GGA of Lebeda, Aschebrock and Kümmel), HSE06 and r²SCAN with spin–orbit coupling, all from that structure and any moments, with no further search. Spin–orbit coupling is left out unless it's named. The interpolated bands were cut into sheets at a row of energies, for a thermal mean at 295 K, and Chambers's formula was summed over the electrons' semiclassical orbits on them, without magnetic breakdown. Except in any section on phonons, the scattering isn't calculated. Every state is assumed to have either the same mean free path λ or the same relaxation time, whose size then cancels from the weak-field Hall coefficient. In r²SCAN, PBEsol, LAK and r²SCAN with spin–orbit coupling the sheets are the program's coarser ones, since the run with the usual ones failed. The Hall tensors for assumed scattering in r²SCAN, PBEsol, LAK and r²SCAN with spin–orbit coupling, at 295 K, and any bands' parts of them, come instead from further runs, in which our own code summed the weak-field limit of Chambers's formula over the sheets' triangles, with no orbits. Those sheets were cut at the usual accuracy, though in LAK without the program's optional refinement.", "definitions": "The Hall tensor R is that of E = (R B) × J, and is negative for electrons. Its mean is a third of its trace. The Hall density is 1/|eR|, from that mean, and counts the carriers only for a single round pocket. ρλ is the resistivity times an equal path, and its mean is that of the mean conductivity. The Hall mobility is the size of the mean R over the mean resistivity, so in an anisotropic metal it mixes directions. It's left out where the anisotropy is extreme, or puts it above the mobility for every choice of axes. The ballistic conductance is per area of the named plane. x lies along a, y in the plane of a and b, and z at right angles to both.", "tests": "Our tests, as shares of a Hall tensor's largest component (or of 0.5e-10 m³/C, if that is more), for assumed scattering: in the main method, finer meshes and sheets moved about 4,000 metals' tensors at 0 K by a median 0.3%, about one in 100 by over 10%, and the worst by 56%. Our own sum over the triangles stands in for the orbits where the usual sheets failed, where ρλ differs over tenfold between directions, or where the tensors at 0 and 295 K lie very far apart. In PBEsol, VASP with BoltzTraP2 repeated 131 cells of up to 8 atoms within a median 2.5% for equal paths and 5% for equal times, though a tenth were over about 20% off, and the worst 73%. The finer settings moved the mean transverse magnetoresistance at 100 T nm by a median 0.3% of itself and up to 20%, where it's over 0.001%. HSE06's k-mesh is twice as coarse as the others', and neither it nor the phonons' meshes were tested.", "lab_check": "Our Hall coefficients missed their lab check, which was fixed beforehand for equal paths. In 15 nonmagnetic compounds at room temperature, two of them silicides and none an aluminide, the main method's differed from the measured ones by a median 59%, with one sign wrong, and 5 of 14 elements' signs were wrong too. For equal times the compounds' differed by 57%, with no sign wrong. With the phonons' own scattering they differed by 39%, with no sign wrong, in the 14 that gave a value. Most of the measurements are of films or were read off figures, and three doubtful ones were left out. Other studies of three of our worst misses, which we looked for only afterwards, differ from those used by up to tenfold and lie nearer to ours, so these figures may overstate our errors up to twofold.", "series": ["Crystals in P6_3/mcm with 6 Ge and 4+6 X in the primitive cell: Hall coefficients", "Crystals in P6_3/mcm with 4+6 Zr and 6 X in the primitive cell: Hall coefficients"], "doubts": ["Some of these results are doubtful; see the notes after them."], "with_the_phonons'_scattering": "Its phonons weren't calculated, so its stability is unchecked too.", "Hall_coefficient_at_295_K_for_assumed_scattering_1e-10_m3_C": {"r²SCAN": {"equal_mean_free_paths": {"field along a": -1.61, "field along c": 9.58, "mean": 2.12}, "equal_relaxation_times": {"field along a": -0.127, "field along c": 13.2, "mean": 4.32}}, "PBEsol": {"equal_mean_free_paths": {"field along a": -1.63, "field along c": 7.11, "mean": 1.28}, "equal_relaxation_times": {"field along a": -0.058, "field along c": 12.9, "mean": 4.27}}, "LAK": {"equal_mean_free_paths": {"field along a": -1.53, "field along c": 9.34, "mean": 2.09}, "equal_relaxation_times": {"field along a": 0.007, "field along c": 13.5, "mean": 4.51}}, "HSE06": {"equal_mean_free_paths": {"field along a": -0.286, "field along c": 14.9, "mean": 4.79}, "equal_relaxation_times": {"field along a": 1.45, "field along c": 15.5, "mean": 6.12}}, "r²SCAN with spin–orbit coupling": {"equal_mean_free_paths": {"field along a": -1.51, "field along c": 10.3, "mean": 2.42}, "equal_relaxation_times": {"field along a": 0.04, "field along c": 13.5, "mean": 4.54}}}, "its_mean_for_equal_paths": {"sign": "All 5 methods with a value have it positive, though they share that assumption.", "range_across_methods_1e-10_m3_C": 3.51, "as_percent_of_their_mean_size": 140.0}, "from_that_mean": {"r²SCAN": {"sign": "as of holes", "Hall_density_1e22_per_cm3": 2.95, "Hall_density_per_atom": 0.586, "Hall_mobility_for_each_nm_of_path_cm2_V_s": 0.833}, "PBEsol": {"sign": "as of holes", "Hall_density_1e22_per_cm3": 4.87, "Hall_density_per_atom": 0.967, "Hall_mobility_for_each_nm_of_path_cm2_V_s": 0.502}, "LAK": {"sign": "as of holes", "Hall_density_1e22_per_cm3": 2.99, "Hall_density_per_atom": 0.593, "Hall_mobility_for_each_nm_of_path_cm2_V_s": 0.801}, "HSE06": {"sign": "as of holes", "Hall_density_1e22_per_cm3": 1.3, "Hall_density_per_atom": 0.259, "Hall_mobility_for_each_nm_of_path_cm2_V_s": 1.79}, "r²SCAN with spin–orbit coupling": {"sign": "as of holes", "Hall_density_1e22_per_cm3": 2.58, "Hall_density_per_atom": 0.513, "Hall_mobility_for_each_nm_of_path_cm2_V_s": 0.948}}, "by_band_in_r²SCAN_for_equal_paths": {"about": "The bands near the Fermi level, upwards in energy, but for those with next to no part. Two that a screw axis sticks together on a face of the zone count as one.", "bands": [{"percent_of_the_conductivity": 49.8, "part_of_the_mean_Hall_coefficient_1e-10_m3_C": 4.41}, {"percent_of_the_conductivity": 50.2, "part_of_the_mean_Hall_coefficient_1e-10_m3_C": -2.29}]}, "magnetoresistance": {"about": "The rise of the resistivity in a field, in % and to no finer than 0.001, for equal paths. It depends only on the field times the path. A mean is over fields and currents along x, y and z. These values have no lab check.", "transverse_mean": {"r²SCAN": {"100 T nm": 1.8, "1000 T nm": 42.0}, "PBEsol": {"100 T nm": 1.9, "1000 T nm": 41.0}, "LAK": {"100 T nm": 1.7, "1000 T nm": 40.0}, "HSE06": {"100 T nm": 1.6, "1000 T nm": 40.0}, "r²SCAN with spin–orbit coupling": {"100 T nm": 1.9, "1000 T nm": 44.0}}, "longitudinal_mean": {"r²SCAN": {"100 T nm": 0.71, "1000 T nm": 13.0}, "PBEsol": {"100 T nm": 0.77, "1000 T nm": 13.0}, "LAK": {"100 T nm": 0.59, "1000 T nm": 12.0}, "HSE06": {"100 T nm": 0.57, "1000 T nm": 12.0}, "r²SCAN with spin–orbit coupling": {"100 T nm": 0.66, "1000 T nm": 12.0}}, "in_r²SCAN_at_100_T_nm": {"field along x": {"current along x": 0.98, "current along y": 2.3, "current along z": 1.5}, "field along y": {"current along x": 2.3, "current along y": 0.96, "current along z": 1.5}, "field along z": {"current along x": 1.8, "current along y": 1.8, "current along z": 0.2}}}, "Fermi_surface": {"r²SCAN": {"rho_lambda_1e-16_ohm_m2": {"along a": 32.4, "along c": 17.7, "mean": 25.4}, "mean_speed_1e5_m_s": 4.03, "ballistic_conductance_1e15_S_m2": {"(0001)": 0.357, "(10-10)": 0.238, "(11-20)": 0.241, "(10-11)": 0.331}}, "PBEsol": {"rho_lambda_1e-16_ohm_m2": {"along a": 32.5, "along c": 17.9, "mean": 25.5}, "mean_speed_1e5_m_s": 3.75, "ballistic_conductance_1e15_S_m2": {"(0001)": 0.353, "(10-10)": 0.238, "(11-20)": 0.24, "(10-11)": 0.329}}, "LAK": {"rho_lambda_1e-16_ohm_m2": {"along a": 33.2, "along c": 18.3, "mean": 26.1}, "mean_speed_1e5_m_s": 4.1, "ballistic_conductance_1e15_S_m2": {"(0001)": 0.347, "(10-10)": 0.231, "(11-20)": 0.234, "(10-11)": 0.321}}, "HSE06": {"rho_lambda_1e-16_ohm_m2": {"along a": 32.7, "along c": 19.5, "mean": 26.7}, "mean_speed_1e5_m_s": 4.71, "ballistic_conductance_1e15_S_m2": {"(0001)": 0.329, "(10-10)": 0.231, "(11-20)": 0.236, "(10-11)": 0.31}}, "r²SCAN with spin–orbit coupling": {"rho_lambda_1e-16_ohm_m2": {"along a": 32.4, "along c": 17.8, "mean": 25.5}, "mean_speed_1e5_m_s": 4.0, "ballistic_conductance_1e15_S_m2": {"(0001)": 0.354, "(10-10)": 0.237, "(11-20)": 0.24, "(10-11)": 0.33}}}, "at_0_K": {"Hall_coefficient_1e-10_m3_C": {"r²SCAN": {"equal_mean_free_paths": {"field along a": -1.87, "field along c": 15.2, "mean": 3.83}, "equal_relaxation_times": {"field along a": -0.217, "field along c": 14.6, "mean": 4.71}}}, "largest_change_of_a_component_with_finer_meshes_and_sheets_in_r²SCAN": {"equal_mean_free_paths": {"1e-10_m3_C": 0.13, "percent_of_the_largest_component": 0.8}, "equal_relaxation_times": {"1e-10_m3_C": 0.04, "percent_of_the_largest_component": 0.3}}}, "copper_calculated_likewise": {"Hall_coefficient_at_295_K_1e-10_m3_C": {"with_the_phonons'_scattering": {"r²SCAN": -0.399, "PBEsol": -0.389, "RPBE": -0.477}, "equal_mean_free_paths": {"r²SCAN": -0.357, "PBEsol": -0.358, "LAK": -0.35, "HSE06": -0.375}, "equal_relaxation_times": {"r²SCAN": -0.452, "PBEsol": -0.453, "LAK": -0.444, "HSE06": -0.472}}, "transverse_magnetoresistance_at_100_T_nm_percent": {"r²SCAN": 0.027, "PBEsol": 0.027, "LAK": 0.027, "HSE06": 0.028}}, "structure_in_r²SCAN": {"conventional_cell": {"lengths_A": [8.083, 8.083, 5.6156], "angles_deg": [90.0, 90.0, 120.0]}, "primitive_vectors_A": [[8.083, 0.0, 0.0], [-4.0415, 7.0001, 0.0], [0.0, 0.0, 5.6156]], "fractional_sites": [["Zr", 0.3333, 0.6667, 0.0], ["Zr", 0.6667, 0.3333, 0.5], ["Zr", 0.6667, 0.3333, 0.0], ["Zr", 0.3333, 0.6667, 0.5], ["Zr", 0.2543, 0.0, 0.25], ["Zr", 0.0, 0.2543, 0.25], ["Zr", 0.7457, 0.7457, 0.25], ["Zr", 0.7457, 0.0, 0.75], ["Zr", 0.0, 0.7457, 0.75], ["Zr", 0.2543, 0.2543, 0.75], ["Ge", 0.6126, 0.0, 0.25], ["Ge", 0.0, 0.6126, 0.25], ["Ge", 0.3874, 0.3874, 0.25], ["Ge", 0.3874, 0.0, 0.75], ["Ge", 0.0, 0.3874, 0.75], ["Ge", 0.6126, 0.6126, 0.75]]}, "notes_on_the_results": {"doubts": ["In HSE06 the program warned of a possible lower state, with a gap or unpaired spins, though true metals can get that warning too. None was searched for."]}, "run_times": ["r²SCAN relaxation of the crystal, with a search for lower electronic states, in our DFT code (16 atoms): 292 s on 32 vCPUs (Intel Xeon).", "r²SCAN Fermi sheets at 295 K, with their orbits in a magnetic field, in our DFT code, in which at least one calculation stopped for want of memory: 83 s on 16 vCPUs (Intel Xeon).", "r²SCAN Fermi sheets at 295 K, with their orbits in a magnetic field, in our DFT code (16 atoms): 34 s on 16 vCPUs (AMD EPYC).", "r²SCAN Fermi sheets at 0 K, with their orbits in a magnetic field, in our DFT code, 2 runs (16 atoms): 17 to 129 s each on 16 vCPUs (AMD EPYC 9R45, Intel Xeon).", "PBEsol Fermi sheets at 295 K, with their orbits in a magnetic field, in our DFT code, in which at least one calculation stopped for want of memory: 91 s on 16 vCPUs (AMD EPYC 9755).", "PBEsol Fermi sheets at 295 K, with their orbits in a magnetic field, in our DFT code (16 atoms): 31 s on 16 vCPUs (AMD EPYC).", "LAK Fermi sheets at 295 K, with their orbits in a magnetic field, in our DFT code, in which at least one calculation stopped for want of memory: 57 s on 16 vCPUs (AMD EPYC).", "LAK Fermi sheets at 295 K, with their orbits in a magnetic field, in our DFT code (16 atoms): 84 s on 16 vCPUs (Intel Xeon).", "HSE06 Fermi sheets at 295 K, with their orbits in a magnetic field, in our DFT code (16 atoms): 389 s on 16 vCPUs (Intel Xeon).", "r²SCAN with spin–orbit coupling Fermi sheets at 295 K, with their orbits in a magnetic field, in our DFT code, in which at least one calculation stopped for want of memory: 308 s on 16 vCPUs (AMD EPYC 9755).", "r²SCAN with spin–orbit coupling Fermi sheets at 295 K, with their orbits in a magnetic field, in our DFT code (16 atoms): 98 s on 16 vCPUs (Intel Xeon).", "r²SCAN Fermi sheets at 295 K, for the sum over their triangles, in our DFT code (16 atoms): 228 s on 16 vCPUs (AMD EPYC 9755).", "PBEsol Fermi sheets at 295 K, for the sum over their triangles, in our DFT code, 2 runs (16 atoms): 27 to 115 s each on 16 vCPUs (AMD EPYC).", "LAK Fermi sheets at 295 K, for the sum over their triangles, in our DFT code (16 atoms): 29 s on 16 vCPUs (AMD EPYC).", "r²SCAN with spin–orbit coupling Fermi sheets at 295 K, for the sum over their triangles, in our DFT code, 2 runs (16 atoms): 186 to 565 s each on 16 vCPUs (AMD EPYC)."]}